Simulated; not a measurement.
{"formula": "CsPbBrCl2", "space_group": "P4/mbm", "property": "relaxed structure and formation energy", "method": {"name": "r²SCAN+rVV10", "program": "dft"}, "notes": ["A learned potential took the relaxation's first steps, and DFT finished it. No distortion of lower symmetry was looked for, except any that an order of spins or orbitals brings, so the crystal may be unstable against one.", "The values with spin–orbit coupling rest on a further run, with no atom moved. All the others leave it out. In our tests on four compounds of Pb, formation energies lay 0.12 eV per atom below measured enthalpies on average without the coupling, and 0.03 below with it.", "The hull is built from a list of measured and predicted phases of these elements, in the same method. Most of those were relaxed by a learned potential and then loosely by DFT, which in a few left the potential's cell as it was.", "Without spin–orbit coupling, which lowers free atoms of Tl, Pb, Bi and Po, the cohesive energy is too high.", "The formation energy is relative to bcc Cs, fcc Pb, solid Br₂ and Cl₂ molecules.", "Our list of phases has no other structure of this formula, so none was compared.", "Without spin–orbit coupling, the gap in r²SCAN+rVV10 of a halide of Tl or Pb is typically about 10% too narrow.", "With spin–orbit coupling a gap in r²SCAN+rVV10 is usually too narrow, so it needn't be nearer the real one than the gap without."], "structure": {"cell": {"a": 7.732, "c": 5.985}, "sites": [["Cs", "2c", 0, 0.5, 0.5], ["Pb", "2a", 0, 0, 0], ["Br", "2b", 0, 0, 0.5], ["Cl", "4g", 0.178, 0.678, 0]], "relaxed_in": "r²SCAN+rVV10", "before_relaxation": {"source": "a calculated one, made by putting other elements into a structure from the Materials Project or the Crystallography Open Database and relaxing it with the learned potential PET-OMat", "space_group": "P4/mbm", "cell": {"a": 7.911, "c": 6.088}, "sites": [["Cs", "2c", 0, 0.5, 0.5], ["Pb", "2a", 0, 0, 0], ["Br", "2b", 0, 0, 0.5], ["Cl", "4g", 0.1833, 0.6833, 0]]}}, "values": {"formation_energy_eV_per_atom": -1.712, "energy_above_hull_meV_per_atom": 11, "cohesive_energy_eV_per_atom": 3.31, "band_gap_eV": 2.27, "gap_is_direct": true, "least_direct_gap_eV": 2.27, "density_g_per_cm3": 4.56, "volume_Å3_per_atom": 35.78, "magnetic_order": "none", "formation_energy_with_spin_orbit_eV_per_atom": -1.652, "band_gap_with_spin_orbit_eV": 1.38, "least_direct_gap_with_spin_orbit_eV": 1.38, "dimensions_of_bonding": 3, "is_polar": false, "nearest_neighbours_Å": {"Pb–Cl": 2.84, "Pb–Br": 2.99, "Cs–Cl": 3.57}, "neighbours": {"Cs": "4 Cl at 3.57 Å and 4 Br at 3.87 Å [distorted CsCl₄Br₄ cube]", "Pb": "4 Cl at 2.84 Å and 2 Br at 2.99 Å [PbCl₄Br₂ octahedron]", "Br": "2 Pb at 2.99 Å (180° apart) and 4 Cs at 3.87 Å", "Cl": "2 Pb at 2.84 Å (148° apart) and 2 Cs at 3.57 Å"}, "lowest_mixture_of_other_formulas": [{"formula": "CsPb2Cl5", "space_group": "I4/mcm", "share_of_atoms": 0.64, "formation_energy_eV_per_atom": -1.71, "structure_is_from": "the Materials Project"}, {"formula": "Cs4PbBr6", "space_group": "R-3c", "share_of_atoms": 0.293, "formation_energy_eV_per_atom": -1.802, "structure_is_from": "the Materials Project"}, {"formula": "CsPbBr3", "space_group": "Pnma", "share_of_atoms": 0.067, "formation_energy_eV_per_atom": -1.491, "structure_is_from": "the Materials Project"}], "energy_above_that_mixture_meV_per_atom": 11}, "measured": ["Measured on CsPbBrCl2 (alloy, Pnma): band gap 2.88 eV."], "notes_on_the_results": {"notes": ["Through its 2 Br and 4 Cl, Pb shares corners with 6 Pb (Pb–Cl/Br–Pb 148 to 180°). That count leaves out Cs.", "No moments survive from a start with parallel spins.", "The band gap is direct, at Z."], "on_the_method": {"known_error": "On compounds with a large volume per atom in our tests, it missed measured formation enthalpies by 0.06 eV per atom and volumes by 1.7% on average. Its competing phases and elements may have used any of our builds. Put on one zero, their energies agreed within 0.13 meV per atom in nine of ten, but about one magnetic run in fifty ended in another state."}}, "run_times": {"relaxation_and_ground_state": ["The learned potential PET-MAD, first guess at the structure, which DFT may not use (10 atoms): 10 s on 4 vCPUs (AMD EPYC).", "r²SCAN+rVV10 single point, 2 runs (10 atoms): 9 s (16 k-points) and 17 s (24 k-points, spin-polarised) on 4 vCPUs (Intel Xeon).", "r²SCAN+rVV10 relaxation (10 atoms, 24 k-points, 6 steps): 24 s on 4 vCPUs (Intel Xeon).", "r²SCAN+rVV10 relaxation (10 atoms, 175 k-points, 3 steps): 9 s on 16 vCPUs (Intel Xeon).", "r²SCAN+rVV10 single point with band energies, 2 runs (10 atoms, 36 k-points): 10 s (bands at 3 k-points) and 22 s (bands at 36 k-points) on 4 vCPUs (Intel Xeon).", "r²SCAN+rVV10+SOC single point with band energies, 2 runs (10 atoms, 16 k-points): 14 s (bands at 9 k-points) and 26 s (with a search for the band edges over many further k-points) on 16 vCPUs (Intel Xeon).", "Together these used 19 vCPU-minutes."]}}